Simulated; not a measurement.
{"formula": "Na3Tl2I5", "space_group": "R-3m", "property": "orbital make-up of the electronic states", "method": {"name": "r²SCAN+rVV10, with Löwdin's projections of the states", "program": "our DFT code", "known_error": "In our tests on 61 crystals, our DFT code and VASP agreed within 0.05 eV on a centre and 1 point on a share nine times in ten, but another choice of orbitals often changes a share by 10 to 60% of itself, and typically moves a centre by 0.1 eV, or by 0.3 for an early metal's d and 0.7 for a metal's p."}, "notes": ["Our DFT code projects the states on free atoms' orbitals, made orthogonal by Löwdin's method, and our own script averages over energy, so counts and shares are approximate.", "A shell's centre is the mean energy of the middle 80% of its filled states, over all its element's atoms, and its marks are the means around their 10% and 90% points. Its count includes its share of the bonds, so a formally empty shell has one too.", "Energies are from the valence-band top, and states are counted down to −17 eV. A shell may have gaps between its marks, so its centre is a mean and needn't be a level. Weight in a distant band can pull a mark far out, and the centre too.", "The shares of the highest filled and the lowest empty state are means over any states that are degenerate with them. Those within 0.3 eV can differ, since a flatter band nearby can outweigh that state.", "The rest of the states lies in shells that aren't named, such as most elements' outer s, or in no orbital, as between the atoms. Most metals' empty p shells aren't projected on, so their neighbours' counts and shares take in part of that weight.", "These states are calculated without spin–orbit coupling, which would split I 5p and Tl 6p.", "The remaining notes are on the crystal's structure and ground state.", "Without spin–orbit coupling, the gap in r²SCAN+rVV10 of a halide of Tl or Pb is typically about 10% too narrow.", "With spin–orbit coupling a gap in r²SCAN+rVV10 is usually too narrow, so it needn't be nearer the real one than the gap without."], "structure": {"cell": {"a": 4.622, "c": 58.963}, "sites": [["Na", "3a", 0, 0, 0], ["Na", "6c", 0, 0, 0.1974], ["Tl", "6c", 0, 0, 0.4013], ["I", "3b", 0, 0, 0.5], ["I", "6c", 0, 0, 0.1057], ["I", "6c", 0, 0, 0.303]], "relaxed_in": "r²SCAN+rVV10", "starting_structure": "a calculated one, made by putting other elements into a structure from the Materials Project or the Crystallography Open Database and relaxing it with the learned potential PET-OMat"}, "values": {"filled_shells": {"Tl 6s": {"electrons_per_atom": 2.0, "centre_eV": -4.12, "lower_mark_eV": -5.0, "upper_mark_eV": -0.6}, "Tl 6p": {"electrons_per_atom": 0.9, "centre_eV": null, "lower_mark_eV": null, "upper_mark_eV": -1.4}, "I 5p": {"electrons_per_atom": 5.5, "centre_eV": -1.65, "lower_mark_eV": -2.8, "upper_mark_eV": -0.8}}, "shares_within_0.3_eV_of_the_valence_band_top_percent": {"I 5p": 76, "Tl 6s": 22, "Tl 6p": 1, "the rest": 2}, "shares_within_0.3_eV_of_the_conduction_band_bottom_percent": {"Tl 6p": 68, "I 5p": 14, "the rest": 17}, "shares_of_the_highest_filled_state_percent": {"I 5p": 78, "Tl 6s": 20, "the rest": 2}, "shares_of_the_lowest_empty_state_percent": {"Tl 6p": 69, "I 5p": 14, "the rest": 17}}, "ground_state": {"method": "r²SCAN+rVV10", "program": "our DFT code", "energy_above_hull_meV_per_atom": 15, "magnetic_order": "none"}, "notes_on_the_results": {"notes": ["Part of Tl 6p lies far down, among the s bands, which pull its lower mark down to −11.9 eV, and can pull its centre too, which comes out at −3.58 eV, so neither is given as a value."]}, "run_times": {"this_property": ["Our DFT code, r²SCAN+rVV10 single point with density of states (10 atoms, 7×7×7 k-mesh, 14×14×14 k-mesh for the density of states): 56 s on 16 vCPUs (Intel Xeon)."]}}